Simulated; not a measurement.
{"formula": "Mg2BN2Br", "space_group": "C2/c", "property": "orbital make-up of the electronic states", "method": {"name": "r²SCAN, with Löwdin's projections of the states", "program": "our DFT code", "known_error": "In our tests on 61 crystals, our DFT code and VASP agreed within 0.05 eV on a centre and 1 point on a share nine times in ten, but another choice of orbitals often changes a share by 10 to 60% of itself, and typically moves a centre by 0.1 eV, or by 0.3 for an early metal's d and 0.7 for a metal's p."}, "notes": ["Our DFT code projects the states on free atoms' orbitals, made orthogonal by Löwdin's method, and our own script averages over energy, so counts and shares are approximate.", "A shell's centre is the mean energy of the middle 80% of its filled states, over all its element's atoms, and its marks are the means around their 10% and 90% points. Its count includes its share of the bonds, so a formally empty shell has one too.", "What a shell has below the lowest energy that is counted, as in the 2s bands of N, O and F, is left out, so its count can be short.", "Energies are from the valence-band top, and states are counted down to −12 eV. A shell may have gaps between its marks, so its centre is a mean and needn't be a level. Weight in a distant band can pull a mark far out, and the centre too.", "The shares of the highest filled and the lowest empty state are means over any states that are degenerate with them. Those within 0.3 eV can differ, since a flatter band nearby can outweigh that state.", "These states are calculated without spin–orbit coupling, which would split Br 4p.", "The remaining notes are on the crystal's structure and ground state.", "The gap in r²SCAN is typically 20 to 30% too narrow, by our tests."], "caution": "Some of these results are doubtful; see the notes after them.", "values": {"filled_shells": {"B 2p": {"electrons_per_atom": 1.4, "centre_eV": -3.05, "lower_mark_eV": -4.1, "upper_mark_eV": -1.6}, "N 2p": {"electrons_per_atom": 4.6, "centre_eV": -2.22, "lower_mark_eV": -4.4, "upper_mark_eV": -0.4}, "Br 4p": {"electrons_per_atom": 5.7, "centre_eV": -1.95, "lower_mark_eV": -3.9, "upper_mark_eV": -0.8}}, "shares_within_0.3_eV_of_the_valence_band_top_percent": {"N 2p": 92, "Br 4p": 4, "the rest": 4}, "shares_within_0.3_eV_of_the_conduction_band_bottom_percent": {"Br 4p": 1, "N 2p": 1, "the rest": 97}, "shares_of_the_highest_filled_state_percent": {"N 2p": 94, "Br 4p": 3, "the rest": 3}, "shares_of_the_lowest_empty_state_percent": {"the rest": 100}}, "structure": {"cell": {"a": 9.143, "b": 6.618, "c": 6.49, "beta": 109.36}, "sites": [["Mg", "8f", 0.2421, 0.1029, 0.1637], ["B", "4e", 0, 0.8869, 0.25], ["N", "8f", 0.1549, 0.1126, 0.822], ["Br", "4e", 0, 0.3693, 0.25]], "relaxed_in": "r²SCAN", "starting_structure": "a calculated one from the Materials Project"}, "ground_state": {"method": "r²SCAN", "program": "our DFT code", "energy_above_hull_meV_per_atom": 6, "magnetic_order": "none"}, "notes_on_the_results": {"notes": ["The rest of the states lies in shells that aren't named, such as most elements' outer s, or in no orbital, as between the atoms. At the conduction-band bottom it is so large that the named shells are a poor description. Most metals' empty p shells aren't projected on, so their neighbours' counts and shares take in part of that weight."]}, "run_times": {"this_property": ["Our DFT code, r²SCAN single point with density of states (12 atoms, 100 k-points, 1,089-point k-mesh for the density of states): 18 s on 16 vCPUs (AMD EPYC)."]}}